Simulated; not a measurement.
{"compound": "Cu4(C3H9O3P)4(O2CCF3)4", "formula": "C20H36Cu4F12O20P4", "g_per_mol": 1202.5, "ligands_with_charges_guessed_from_their_bond_lengths": {"C3H9O3P": "COP(OC)OC, bound by 1 P", "O2CCF3": "FC(F)(F)C(=O)[O-], bound 2 by 2 O to 2 metal atoms, 2 by 2 O to 3 metal atoms"}, "crystal": "The start is a measured structure (at 293 K, Mothes et al., 2010, doi:10.1039/c0dt00347f; COD 7026338). Some of its sites were disordered, and only one of each was kept. As it's used here, it's in P-1 and is made of molecules, with 2 C20H36Cu4F12O20P4 in a primitive cell.", "method": "Plane-wave PAW DFT in VASP 6.6.1, at 520 eV, without spin–orbit coupling. rev-vdW-DF2 relaxed the crystal, with its cell and in its starting symmetry unless a mode at Γ proved clearly unstable, and the free molecule. r²SCAN-D4, r²SCAN+rVV10 and, in all but the dearest crystals, PBE0-D4 are single points on those structures. The compound is taken to stay this crystal and to evaporate whole: melting, other crystal forms, the loss of a ligand and decomposition weren't calculated, so a value doesn't show that it can be sublimed. Each molecule is in a cube that keeps it over 9 Å from its images, with a dipole correction. The crystal's k-mesh is 2×2×1 for its energies, in a primitive cell of 10.7×11.3×17.7 Å, and repeats over at least 10.5 Å for its relaxation. PBE0's exact exchange is cut off at 7 Å in both phases. No other size of molecule was tried in the vapour. Every method shares rev-vdW-DF2's harmonic vibrations. The crystal has no thermal expansion or disorder, which overstates the entropy of sublimation and the pressure. The gas is ideal, with one conformer and any mirror image. Above its melting point the real pressure is the liquid's, which is lower. The vibrations come from finite differences, of 0.007 Å in the gas and 0.015 Å in the crystal, in a cell of 192 atoms at one k-point, with Phonopy and no dipole–dipole correction. Imaginary modes count as real, and none as under 8 cm⁻¹. By our own approximation, each group that can turn has a weak further spring, so that its entropy tends to a free rotor's and doesn't grow without limit.", "known_errors": ["In a check against measurements, rev-vdW-DF2 met our marks for enthalpies and temperatures, but missed our mark for changes between like compounds. They're mostly halides, carbonyls, cyclopentadienyls and β-diketonates, with no amide or alkoxide. Some vibrations, single points and gases' shapes were redone after its first scores.", "On 69 measured crystals the enthalpy's mean error was 13% in rev-vdW-DF2, 13% in r²SCAN-D4, 19% in r²SCAN+rVV10 and 11% in PBE0-D4, with biases of +8%, +3%, +17% and +3%. Part of that is the measurements', as two of one compound differ by 13% on average, in the 39 that have several. In rev-vdW-DF2 the change between 92 like pairs was off by 14 kJ/mol (81% of its mean size), with the right sign in 40 of the 53 changes of 10 kJ/mol or more.", "On 29, the kelvins at which a measured pressure is reached were off by 8%, 12%, 8% and 12%, in that order of methods, and the pressures by a mean 1.0, 1.6, 1.0 and 1.7 powers of ten. For the 16 metal-organics, hypothetical packings included, log10 of the calculated pressure over the measured one averaged +1.2, +1.9, +0.1 and +2.4, and 9 M(acac)3's entropies of sublimation were 12 to 20% too high, which r²SCAN+rVV10's high enthalpies offset.", "Hypothetical packings were off by 24% in 25 enthalpies and 15% in 6 temperatures, in rev-vdW-DF2. The worst temperature, ZrBr4's, was off by -44%.", "A second DFT program, our DFT code, repeated 44 early crystals' static energies on the same structures. It differed by a mean 1.5% in r²SCAN+rVV10, but was always lower in rev-vdW-DF2: by 4 to 7% for compounds with carbon, and by up to 18% for halides.", "In small crystals, 680 eV (six tested) or finer grids (five) moved the static energies by 0.6% at most. Another 3 Å on the least vacuum and the mesh's least repeat (eleven) moved them by up to 0.3%, or 2% in SbI3. A larger cell for the vibrations moved six crystals' entropies by up to 1.6%, and their lowest optical modes by up to 7%, but in 39 whose first cell had forces of over 0.04 eV/Å it moved the entropy by up to 6%, and in 17 of those a low mode by 10 to 58%. ", "For a random 30 early molecules of over 35 atoms, a longer search of the gas's shapes, from another seed, gained at most 0.6 kJ/mol (0.3% of the static energy). "], "spin": {"net_unpaired_electrons": "0", "about": "No other spin of the crystal's own molecule was calculated. The monomer's spin was chosen separately."}, "sublimation": [{"change": "Cu4(C3H9O3P)4(O2CCF3)4, crystal → Cu4(C3H9O3P)4(O2CCF3)4, gas", "static_energy_kJ_per_mol": {"rev-vdW-DF2": 227.3, "r²SCAN-D4": 214.5, "r²SCAN+rVV10": 252.0, "PBE0-D4": 203.0, "range": "49.0 kJ/mol, 22% of their mean size"}, "enthalpy_at_298_K_kJ_per_mol": {"rev-vdW-DF2": 221.1, "r²SCAN-D4": 208.3, "r²SCAN+rVV10": 245.7, "PBE0-D4": 196.8, "range": "48.9 kJ/mol, 22% of their mean size"}, "entropy_at_298_K_and_1_bar_J_per_mol_K": 354, "zero_point_change_kJ_per_mol": -7.9}, {"change": "1/4 Cu4(C3H9O3P)4(O2CCF3)4, crystal → CuC5F3H9O5P (the monomer), gas", "static_energy_kJ_per_mol": {"rev-vdW-DF2": 144.1, "r²SCAN-D4": 156.2, "r²SCAN+rVV10": 170.5, "PBE0-D4": 140.0, "range": "30.5 kJ/mol, 20% of their mean size"}, "enthalpy_at_298_K_kJ_per_mol": {"rev-vdW-DF2": 139.6, "r²SCAN-D4": 151.8, "r²SCAN+rVV10": 166.0, "PBE0-D4": 135.5, "range": "30.5 kJ/mol, 21% of their mean size"}, "entropy_at_298_K_and_1_bar_J_per_mol_K": 255, "zero_point_change_kJ_per_mol": -3.6}], "vapour_pressure_over_the_crystal": {"°C": [25, 125, 175, 225], "log10_Pa": {"rev-vdW-DF2": [-6.1, 0.0, 2.0, 3.6], "r²SCAN-D4": [-8.3, -1.6, 0.6, 2.4], "r²SCAN+rVV10": [-10.8, -3.5, -1.1, 0.8], "PBE0-D4": [-5.4, 0.5, 2.5, 4.0], "range": [5.4, 4.0, 3.6, 3.2]}, "K_at_which_it_is_133_Pa_(1_Torr)": {"rev-vdW-DF2": 452, "r²SCAN-D4": 491, "r²SCAN+rVV10": 540, "PBE0-D4": 439, "range": "101 K, 21% of their mean size"}, "share_of_the_molecules_there": {"Cu4(C3H9O3P)4(O2CCF3)4": {"rev-vdW-DF2": 5.5e-05, "r²SCAN-D4": 0.12, "r²SCAN+rVV10": 0.0027, "PBE0-D4": 0.007}, "CuC5F3H9O5P (the monomer)": {"rev-vdW-DF2": 1.0, "r²SCAN-D4": 0.88, "r²SCAN+rVV10": 1.0, "PBE0-D4": 0.99}}}, "parts_of_the_first_static_energy_kJ_per_mol": {"parting_the_rigid_molecules_in_rev-vdW-DF2": 268.1, "their_relaxing_in_the_gas_in_rev-vdW-DF2": -40.8, "the_D4_term_of_r²SCAN-D4": 130.9, "the_D4_term_of_PBE0-D4": 202.4}, "in_rev-vdW-DF2": {"mean_bonds_Å": {"measured": {"Cu–O": 2.078, "Cu–P": 2.136}, "relaxed_crystal": {"Cu–O": 2.073, "Cu–P": 2.133}, "gas": {"Cu–O": 2.072, "Cu–P": 2.125}}, "crystal": {"density_g_per_cm3": 1.94, "short_contacts_between_molecules_Å": {"F···C": 2.98, "F···H": 2.42, "O···H": 2.49, "Cu···F": 3.46}, "lowest_optical_modes_at_Γ_cm-1": "14 18 21 21 23 23 25 27 29 30 31 32", "space_group": "P-1", "hall_symbol": "-P 1", "cell_Å_and_degrees": [10.658, 11.283, 17.736, 83.492, 79.213, 80.418], "fractional_sites": "Cu 0.9029 0.2522 0.6531; Cu 0.0384 0.1320 0.5131; Cu 0.4943 0.2121 0.1609; Cu 0.5931 0.0542 0.0516; P 0.9558 0.3918 0.7068; P 0.2096 0.1867 0.5331; P 0.5596 0.3551 0.2064; P 0.7336 0.1731 0.0240; F 0.6736 0.2944 0.4058; F 0.5906 0.1810 0.5053; F 0.5737 0.3773 0.5109; F 0.8603 0.7924 0.6608; F 0.8177 0.8854 0.7667; F 0.0189 0.8196 0.7176; F 0.4325 0.8790 0.3331; F 0.3978 0.7815 0.2404; F 0.5934 0.7644 0.2679; F 0.1051 0.2618 0.0764; F 0.2184 0.3111 0.9636; F 0.1622 0.1301 0.9898; O 0.7705 0.2815 0.5851; O 0.9110 0.0796 0.6920; O 0.8348 0.4398 0.7715; O 0.0804 0.3719 0.7497; O 0.9944 0.5115 0.6550; O 0.3176 0.2142 0.4594; O 0.3011 0.1005 0.5872; O 0.1784 0.3166 0.5667; O 0.8796 0.2105 0.4718; O 0.9396 0.9945 0.5789; O 0.4740 0.0552 0.2239; O 0.3545 0.2497 0.0948; O 0.5860 0.4812 0.1559; O 0.6941 0.3233 0.2374; O 0.4467 0.3955 0.2771; O 0.6839 0.3158 0.0118; O 0.8324 0.1725 0.0822; O 0.8377 0.1436 0.9462; O 0.5675 0.9202 0.1360; O 0.3998 0.0808 0.0310; C 0.7814 0.2559 0.5165; C 0.9167 0.9934 0.6516; C 0.8326 0.5522 0.8055; C 0.0927 0.2696 0.8064; C 0.9227 0.5558 0.5930; C 0.3823 0.1155 0.4138; C 0.2484 0.0126 0.6454; C 0.2799 0.3854 0.5730; C 0.6541 0.2783 0.4840; C 0.9015 0.8715 0.6994; C 0.5110 0.9510 0.2016; C 0.3305 0.1780 0.0519; C 0.4894 0.5463 0.1132; C 0.7759 0.4116 0.2441; C 0.4483 0.4934 0.3237; C 0.7754 0.4016 0.9993; C 0.8795 0.0620 0.1246; C 0.7863 0.1413 0.8760; C 0.4829 0.8441 0.2619; C 0.2024 0.2191 0.0204; H 0.8096 0.6291 0.7640; H 0.7561 0.5549 0.8561; H 0.9261 0.5552 0.8225; H 0.0773 0.1873 0.7834; H 0.1912 0.2590 0.8188; H 0.0222 0.2857 0.8595; H 0.8240 0.5975 0.6160; H 0.9749 0.6244 0.5578; H 0.9192 0.4818 0.5583; H 0.3144 0.0541 0.4094; H 0.4179 0.1562 0.3562; H 0.4626 0.0652 0.4405; H 0.1765 0.0578 0.6903; H 0.3301 0.9626 0.6708; H 0.2039 0.9496 0.6193; H 0.3237 0.4190 0.5151; H 0.2314 0.4602 0.6073; H 0.3537 0.3286 0.6021; H 0.4688 0.4881 0.0724; H 0.5301 0.6243 0.0814; H 0.4001 0.5778 0.1525; H 0.8354 0.4308 0.1877; H 0.8375 0.3706 0.2860; H 0.7186 0.4960 0.2637; H 0.5008 0.4582 0.3712; H 0.3476 0.5277 0.3466; H 0.4935 0.5665 0.2884; H 0.8186 0.3998 0.0511; H 0.7197 0.4906 0.9883; H 0.8512 0.3799 0.9494; H 0.9138 0.0894 0.1737; H 0.9590 0.0095 0.0876; H 0.8007 0.0079 0.1454; H 0.6927 0.1074 0.8891; H 0.8562 0.0811 0.8388; H 0.7741 0.2328 0.8468"}, "gas": {"Cu4(C3H9O3P)4(O2CCF3)4": {"search": "The learned potential OrbMol-v2 relaxed 56 shaken starts, with any groups turned, and no other isomer tried. DFT relaxed the shape that it has in the crystal's start, and the potential's lowest. The second ended lower, by 0.9 kJ/mol.", "ligand_atoms_at_bonding_distance": "Cu has 2 O and 1 P (×2); Cu has 3 O and 1 P (×2)", "dipole_D": 1.53, "symmetry_within_0.3_Å": {"symmetry_number": 1, "is_chiral": true}, "lowest_modes_cm-1": "11 12 14 17 18 19 21 23 26 27 31 32", "structure_Å": "Cu -2.870 -1.030 2.328; Cu 2.968 1.050 -2.105; Cu -0.479 -1.333 0.966; Cu 0.555 1.221 -0.892; P -3.841 -2.791 3.017; P 3.843 2.787 -2.965; P -1.356 -3.005 -0.002; P 1.015 3.177 -0.191; F 1.450 1.425 4.036; F -0.441 1.919 5.026; F 0.619 0.066 5.553; F -1.230 -1.209 -4.427; F 0.623 -2.379 -4.514; F 0.429 -0.531 -5.694; F -2.100 2.423 -1.608; F -3.459 2.984 0.024; F -4.085 1.505 -1.483; F 2.109 -2.670 1.493; F 4.030 -2.654 0.442; F 3.664 -1.233 2.084; O -1.733 0.159 3.482; O 1.993 -0.244 -3.334; O -3.363 0.234 0.859; O 3.462 -0.212 -0.646; O -4.905 -2.376 4.163; O -4.690 -3.730 2.000; O -2.992 -4.006 3.658; O 4.410 3.910 -1.972; O 2.964 3.608 -4.055; O 5.189 2.509 -3.831; O -0.639 -3.600 -1.337; O -2.842 -2.857 -0.614; O -1.544 -4.257 0.979; O -0.209 3.961 0.524; O 2.165 3.444 0.918; O 1.327 4.212 -1.377; O 0.256 -0.540 2.624; O -0.080 0.274 -2.547; O -1.240 0.561 0.145; O 1.317 -0.576 -0.024; C -0.476 0.102 3.429; C 0.733 -0.284 -3.336; C -2.483 0.806 0.165; C 2.566 -0.795 0.016; C -5.681 -3.377 4.868; C -5.606 -3.056 1.106; C -1.701 -3.704 4.244; C 5.105 5.086 -2.462; C 1.573 3.300 -4.312; C 5.082 1.607 -4.955; C 0.799 -3.751 -1.408; C -3.035 -1.973 -1.751; C -2.213 -5.481 0.570; C -0.643 3.538 1.839; C 3.176 2.462 1.253; C 1.637 5.604 -1.120; C 0.291 0.895 4.518; C 0.122 -1.111 -4.496; C -3.027 1.942 -0.744; C 3.090 -1.857 1.018; H -5.021 -4.006 5.481; H -6.380 -2.827 5.508; H -6.234 -4.009 4.158; H -5.174 -2.109 0.745; H -5.770 -3.731 0.257; H -6.559 -2.857 1.619; H -1.812 -3.048 5.120; H -1.279 -4.668 4.553; H -1.042 -3.232 3.500; H 6.077 4.799 -2.886; H 5.249 5.737 -1.591; H 4.500 5.598 -3.223; H 1.491 2.897 -5.331; H 0.997 4.229 -4.221; H 1.188 2.569 -3.585; H 4.575 0.672 -4.663; H 6.107 1.386 -5.275; H 4.528 2.088 -5.775; H 1.187 -4.278 -0.524; H 0.999 -4.339 -2.311; H 1.280 -2.767 -1.501; H -4.015 -1.496 -1.625; H -3.008 -2.567 -2.674; H -2.249 -1.203 -1.802; H -1.999 -5.704 -0.485; H -1.816 -6.275 1.214; H -3.292 -5.366 0.734; H -0.803 2.449 1.866; H -1.595 4.048 2.029; H 0.103 3.824 2.593; H 3.839 2.277 0.397; H 3.746 2.892 2.085; H 2.704 1.526 1.584; H 0.759 6.113 -0.699; H 1.899 6.039 -2.092; H 2.489 5.679 -0.430"}, "CuC5F3H9O5P (the monomer)": {"search": "The learned potential OrbMol-v2 relaxed 56 shaken starts, with its groups turned and its ligands swung about the metal. DFT relaxed the shape that it has in the crystal's start, and the potential's lowest. The second ended lower, by 5.2 kJ/mol. The potential then pulled loose donor atoms onto the metal, and searched again if that helped. DFT relaxed the result, which gained under 0.3 kJ/mol, if anything.", "net_unpaired_electrons": 0, "ligand_atoms_at_bonding_distance": "Cu has 1 O and 1 P", "dipole_D": 9.3, "symmetry_within_0.3_Å": {"symmetry_number": 1, "is_chiral": true}, "lowest_modes_cm-1": "12 20 33 37 60 74 79 87 94 110 117 125", "structure_Å": "Cu 0.209 -0.224 -0.552; P -1.615 -0.796 -1.450; F 2.435 1.691 3.535; F 3.398 2.195 1.632; F 3.594 0.166 2.464; O 1.744 0.339 0.336; O 0.353 0.830 2.071; O -1.682 -2.346 -1.809; O -2.902 -0.455 -0.540; O -2.082 -0.133 -2.837; C 1.459 0.762 1.530; C -2.850 -2.943 -2.441; C -2.829 -0.627 0.905; C -2.215 1.306 -2.926; C 2.730 1.212 2.304; H -2.892 -2.642 -3.495; H -2.717 -4.026 -2.357; H -3.767 -2.630 -1.922; H -1.898 -0.196 1.305; H -3.694 -0.096 1.315; H -2.892 -1.696 1.156; H -1.304 1.802 -2.555; H -2.355 1.536 -3.987; H -3.087 1.639 -2.345"}}}, "doubts": ["Some of these results are doubtful; see the notes after them."], "notes_on_the_results": {"doubts": ["Free CuC5F3H9O5P (the monomer) has 1 mode under 15 cm⁻¹ in size. Unless it's only a group's turning, such a mode swings too far in the harmonic model, and each may overstate the pressure two to four times."]}, "run_times": ["r²SCAN single point on a molecule, to choose its spin, in VASP (96 atoms): 148 s on 32 vCPUs (AMD EPYC).", "rev-vdW-DF2 relaxation of a crystal and its cell in VASP (192 atoms): 4,187 s on 16 vCPUs (AMD EPYC).", "rev-vdW-DF2 force constants of a crystal by finite differences in VASP, 16 runs (192 atoms): 4,811 to 15,957 s each on 16 vCPUs (AMD EPYC, Intel Xeon).", "phonons and free energies from the force constants, in Phonopy (192 atoms): 7 s on 4 vCPUs (AMD EPYC).", "single points on a crystal, up to r²SCAN+rVV10, in VASP (192 atoms): 4,439 s on 16 vCPUs (AMD EPYC).", "single points on a crystal, up to PBE0, in VASP (192 atoms): 23,664 s on 32 vCPUs (AMD EPYC).", "rev-vdW-DF2 single point on a molecule in its crystal's shape, in VASP, 2 runs (96 atoms): 412 to 419 s each on 32 vCPUs (AMD EPYC, Intel Xeon).", "a search of a molecule's shapes, with the learned potential OrbMol-v2, 4 runs (24 to 96 atoms): 45 to 633 s each on 8 vCPUs (AMD EPYC, Intel Xeon).", "rev-vdW-DF2 relaxation of a molecule in VASP, 2 runs (96 atoms): 4,310 to 16,797 s each on 32 vCPUs (AMD EPYC, Intel Xeon).", "rev-vdW-DF2 force constants of a molecule by finite differences in VASP, 29 runs (96 atoms): 2,491 to 6,135 s each on 32 vCPUs (AMD EPYC, Intel Xeon).", "single points on a molecule, up to r²SCAN+rVV10, in VASP (96 atoms): 1,908 s on 32 vCPUs (Intel Xeon).", "single points on a molecule, up to PBE0, in VASP (96 atoms): 2,914 s on 32 vCPUs (AMD EPYC).", "r²SCAN single point on a molecule, to choose its spin, in VASP (24 atoms): 84 s on 16 vCPUs (AMD EPYC).", "rev-vdW-DF2 relaxation of a molecule in VASP, 3 runs (24 atoms): 1,552 to 1,954 s each on 16 vCPUs (AMD EPYC).", "rev-vdW-DF2 force constants of a molecule by finite differences in VASP, 3 runs (24 atoms): 2,363 to 2,790 s each on 16 vCPUs (AMD EPYC).", "single points on a molecule, up to r²SCAN+rVV10, in VASP (24 atoms): 478 s on 16 vCPUs (AMD EPYC).", "single points on a molecule, up to PBE0, in VASP (24 atoms): 310 s on 16 vCPUs (AMD EPYC)."]}